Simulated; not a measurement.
{"formula": "W7Mo", "space_group": "Im-3m", "property": "dilute substitutional solute", "of": {"solute": "Si"}, "method": {"name": "r²SCAN supercell, relaxed in a fixed cell and corrected for its strain", "program": "dft", "known_error": "In pure non-magnetic metals, plain r²SCAN missed 22 measured heats of solution by 0.13 eV on average and up to 0.5, 32 changes of volume by 0.6 Å³ and up to 3.8, with transition metals' the worst, and 18 bindings with a vacancy by 0.07 eV and up to 0.2, and all three heats at saturation were 0.3 to 0.7 eV too high; no compound was checked."}, "notes": ["One atom of Si took the place of one of W or Mo in a supercell of 64 atoms that repeats every 11.0 Å, and the atoms were relaxed in the fixed cell. Each of three unlike sites was calculated.", "An element's sites are numbered in the order in which the structure lists them.", "The values leave out spin–orbit coupling."], "structure": {"cell": {"a": 6.336}, "sites": [["W", "6b", 0, 0.5, 0.5], ["W", "8c", 0.25, 0.25, 0.25], ["Mo", "2a", 0, 0, 0]], "relaxed_in": "r²SCAN", "starting_structure": "an ordered model of a disordered alloy, made by putting other elements into a structure from the Materials Project or the Crystallography Open Database and relaxing it with the learned potential PET-OMat"}, "values": {"replaces": "W", "site": ["W", "8c", 0.25, 0.25, 0.25], "heat_of_solution_from_its_element_eV": 0.24, "chemical_potential_of_the_replaced_atom_for_that_heat_from_its_element_eV": 0.0, "heat_of_solution_at_saturation_eV": 1.51, "change_of_volume_Å3_per_solute_atom": -3.4, "strongest_binding_with_a_neighbouring_vacancy_eV": null, "that_vacancy_is_of": null}, "ground_state": {"method": "r²SCAN", "program": "dft", "energy_above_hull_meV_per_atom": 8, "magnetic_order": "none"}, "notes_on_the_results": {"notes": ["Its heat of solution on W2 is 0.24 eV, counted from Si (space group Fd-3m). That is for the growth of the host that favours the solute most, with a chemical potential, counted from the element at 0 K, of 0.00 eV for W, in equilibrium with elemental W. The heat would be 0.40 eV on W1 and 0.46 eV on Mo, in the growth that favours each. At saturation the heat on W2 is 1.51 eV, with chemical potentials, counted from the elements at 0 K, of −1.27 eV for Si and 0.00 eV for W, in equilibrium with elemental W, solid WMo from OQMD and solid Mo₃Si from the Materials Project. That heat depends on how stable solid WMo really is, for which only a predicted structure was used. The higher the heat at saturation, the less dissolves.", "With the Si on W2, relaxing moves the nearest atoms: 12 W by 0.01 Å inwards on average; 2 Mo by under 0.01 Å. The Si stays on the site, and as nearest neighbours has 2 Mo at 2.74 Å and 12 W at 2.75 to 3.14 Å. By the cell's stress and the host's bulk modulus, each atom of Si would shrink the crystal by 3.4 Å³, or 21% of a mean atom's volume. This state has no moments, and no run started with one on the solute.", "On W1 the Si would change the volume by −3.4 Å³, and has 12 W at 2.75 to 3.14 Å and 2 Mo at 3.13 Å. On Mo it would change the volume by −3.1 Å³, and has 14 W at 2.75 to 3.14 Å.", "No binding energy with a vacancy is given, since the vacancy's lowest form, alone or beside the solute, isn't settled.", "No site between the atoms was calculated. Each cell was relaxed again after the Si had been pushed 0.3 Å off its place, so that no symmetry could hold it. That gained no more than 0.02 eV. A lower form may still have been missed. Zero-point motion and the entropy of vibrations are left out.", "The remaining notes are on the crystal's structure and ground state.", "The crystal lies 8 meV per atom above another structure of this formula, one from Alexandria in space group R-3m."]}, "run_times": {"this_property": ["Choice of a supercell: 2 s on 16 vCPUs (AMD EPYC).", "r²SCAN single point, 8 runs: from 11 s (8 atoms, 12×12×12 k-mesh) to 6.7 min (64 atoms, 6×6×6 k-mesh) on 4 vCPUs, summing to 18 min.", "r²SCAN single point (64 atoms, 6×6×6 k-mesh): 5 s on one H100 GPU.", "r²SCAN relaxation in a fixed cell, 6 runs (64 atoms, 3×3×3 k-mesh): from 51 s (5 steps) to 4.1 min (6 steps) on 4 vCPUs, summing to 13 min.", "r²SCAN relaxation in a fixed cell, 3 runs (64 atoms, 3×3×3 k-mesh, 5 steps): 7.0 to 11 min each on 16 vCPUs (Intel Xeon), summing to 26 min.", "Together these used 9.1 vCPU-hours and 5 s of an H100.", "Its runs, timed or not, include those on the perfect crystal, but not any shared ones behind its elements' energies and its competing phases."]}}